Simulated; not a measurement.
{"formula": "Ba2Ag2TeSeF2", "space_group": "P4mm", "property": "Pockels effect", "method": {"name": "r²SCAN perturbation theory for χ⁽²⁾, the Raman tensors, the Born charges and the vibrations at Γ, in a clamped cell at 0 K and at low optical frequency", "program": "The DFT code, with our own scripts for combining those by Veithen, Gonze and Ghosez's formula", "known_error": "In our tests on ten bulk crystals with gaps over 1.5 eV in r²SCAN, a main entry was typically 16% from the measured one and 0.6 to 1.3 times it, but three or four times off against films of AlN and GaN, and other entries were rougher."}, "notes": ["r is in Voigt's notation, with x, y and z along a, b and c. Symmetry gives the entries that aren't listed, and all change sign in the inverted crystal.", "Each largest value is over all polarisations of the light and directions of the field. The field's sense, which isn't given, is the one that makes r positive, and its parts' signs follow that.", "A field E changes the refractive index n by −n³rE/2.", "The values leave out spin–orbit coupling.", "The remaining notes are on the crystal's structure and ground state.", "r²SCAN puts Cu's and Ag's filled d levels too high, so such a compound's gap is typically 0.6 to 1.1 eV too narrow, and can close.", "With spin–orbit coupling a gap in r²SCAN is usually too narrow, so it needn't be nearer the real one than the gap without."], "values": {"largest_r_pm_per_V": 1.29, "largest_n3r_pm_per_V": 18.1, "largest_n3r_over_the_permittivity_along_the_field_pm_per_V": 1.36, "of_the_largest_r": {"light_polarised": "at θ = 90° from z, at any φ", "field": "along c", "electrons_part_pm_per_V": 0.36, "ions_part_pm_per_V": 0.93, "clamped_permittivity_along_the_field": 13.3, "vibrations_that_give_most": [{"frequency_cm-1": 116, "part_pm_per_V": 0.4, "kinetic_energy": "37% on Se, 35% on Ba and 23% on Ag"}, {"frequency_cm-1": 144, "part_pm_per_V": 0.31, "kinetic_energy": "42% on Se, 31% on Ba and 26% on Te"}, {"frequency_cm-1": 70, "part_pm_per_V": 0.24, "kinetic_energy": "55% on Ba, 25% on Ag and 11% on Te"}]}, "r_pm_per_V": {"r13": -1.29, "r51": -0.61, "r33": 0.23}, "electrons_parts_pm_per_V": {"r13": -0.36, "r51": -0.46, "r33": -0.22}, "ions_parts_pm_per_V": {"r13": -0.93, "r51": -0.15, "r33": 0.45}, "refractive_indices_for_light_polarised": {"across c": 2.411, "along c": 2.12}}, "structure": {"cell": {"a": 4.449, "c": 9.616}, "sites": [["Ag", "2c", 0.5, 0, 0], ["Ba", "1a", 0, 0, 0.3269], ["Ba", "1b", 0.5, 0.5, 0.6307], ["Te", "1a", 0, 0, 0.8102], ["Se", "1b", 0.5, 0.5, 0.1773], ["F", "2c", 0.5, 0, 0.4818]], "relaxed_in": "r²SCAN", "starting_structure": "a calculated one from the Open Quantum Materials Database"}, "ground_state": {"method": "r²SCAN", "program": "dft", "energy_above_hull_meV_per_atom": 4, "magnetic_order": "none"}, "notes_on_the_results": {"notes": ["The electrons' response keeps r²SCAN's own gap, which is about 1.8 eV on its k-mesh, though a mesh can miss the band edges. The cell is clamped, as above its acoustic resonances, so the part that a piezoelectric strain adds is left out.", "The product n³r is largest for about the same light and field as r.", "The ratio of n³r to the clamped permittivity along the field is largest for about the same light and field as r."]}, "run_times": {"this_property": ["r²SCAN DFPT Raman tensors and χ⁽²⁾ with their ground state (8 atoms, 75 k-points, 256-point k-mesh for the density and further k-points of its own for the field's response): 2.1 min on 16 vCPUs (Intel Xeon).", "r²SCAN DFPT Γ-point phonons, permittivity and Born charges with their ground state (8 atoms, 72 k-points, 200-point k-mesh for the density and further k-points of its own for the field's response): 41 s on 16 vCPUs (AMD EPYC).", "Together these used 45 vCPU-minutes."]}}